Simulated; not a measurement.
{"formula": "Ba3ScAs3", "space_group": "P2_1/c", "property": "band gap under pressure", "method": {"name": "r²SCAN+rVV10, from cells of slightly less and more volume with the shape and atoms relaxed, at 0 K", "program": "dft", "known_error": "In our tests of r²SCAN on nine mostly stiff crystals without moments, the gap's dE/d ln V was on average 1.0 eV from the measured one and its dE/dP 7 meV per GPa, though a soft crystal's error per GPa can be many times that."}, "notes": ["The remaining notes are on the crystal's structure and ground state.", "The gap in r²SCAN+rVV10 is typically 20 to 30% too narrow, by our tests."], "caution": "Some of these results are doubtful; see the notes after them.", "values": {"gap_slope_with_pressure_meV_per_GPa": -14.6, "gap_slope_with_log_volume_eV": 0.5, "least_direct_gap_slope_with_log_volume_eV": 1.23, "hydrostatic_bulk_modulus_GPa": 34.5}, "structure": {"cell": {"a": 9.289, "b": 8.107, "c": 13.012, "beta": 97}, "sites": [["Ba", "4e", 0.085, 0.1635, 0.1283], ["Ba", "4e", 0.312, 0.7312, 0.7869], ["Ba", "4e", 0.399, 0.2321, 0.9206], ["Sc", "4e", 0.1688, 0.5851, 0.0478], ["As", "4e", 0.08, 0.0628, 0.3701], ["As", "4e", 0.2566, 0.6159, 0.5127], ["As", "4e", 0.3755, 0.0763, 0.6591]], "relaxed_in": "r²SCAN+rVV10", "starting_structure": "a calculated one from the Alexandria database"}, "ground_state": {"method": "r²SCAN+rVV10", "program": "dft", "energy_above_hull_meV_per_atom": 0, "band_gap_eV": 1.55, "magnetic_order": "none"}, "notes_on_the_results": {"notes": ["With 2% less and more volume (steps of 0.02 in ln V), and the shape and atoms relaxed, the pressure changes by +0.70 and −0.68 GPa, which is a bulk modulus of 34.5 GPa. Each 1% of volume changes a by 0.36%, b by 0.39% and c by 0.20%, and the angles too.", "The r²SCAN+rVV10 gap changes by −10 meV when squeezed and by +10 meV when stretched, so dE/d ln V is 0.50 eV and dE/dP is −14.6 meV per GPa.", "The least direct gap changes by −26 meV when squeezed and by +24 meV when stretched, so its dE/d ln V is 1.23 eV and its dE/dP is −35.7 meV per GPa.", "A slope of under 1 eV in the volume is within the method's error, so even its sign is unsure."]}, "run_times": {"this_property": ["r²SCAN+rVV10 relaxation in a fixed cell, 9 runs (28 atoms, 48 k-points): from 24 s (1 step) to 2.1 min (4 steps) on 16 vCPUs, summing to 11 min.", "r²SCAN+rVV10 single point with band energies, 3 runs (28 atoms, 12 k-points): from 14 s (bands at 35 k-points) to 33 s (bands at 38 k-points) on 16 vCPUs, summing to 76 s.", "Together these used 3.2 vCPU-hours."]}}